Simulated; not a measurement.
{"formula": "C15H15N3O5S", "space_group": "P-1", "property": "orbital make-up of the electronic states", "method": {"name": "r²SCAN+rVV10, with Löwdin's projections of the states", "program": "our DFT code", "known_error": "In our tests on 61 crystals, our DFT code and VASP agreed within 0.05 eV on a centre and 1 point on a share nine times in ten, but another choice of orbitals often changes a share by 10 to 60% of itself, and typically moves a centre by 0.1 eV, or by 0.3 for an early metal's d and 0.7 for a metal's p."}, "notes": ["Our DFT code projects the states on free atoms' orbitals, made orthogonal by Löwdin's method, and our own script averages over energy, so counts and shares are approximate.", "A shell's centre is the mean energy of the middle 80% of its filled states, over all its element's atoms, and its marks are the means around their 10% and 90% points. Its count includes its share of the bonds, so a formally empty shell has one too.", "Energies are from the valence-band top, and states are counted down to −12 eV. A shell may have gaps between its marks, so its centre is a mean and needn't be a level. Weight in a distant band can pull a mark far out, and the centre too.", "The shares of the highest filled and the lowest empty state are means over any states that are degenerate with them. Those within 0.3 eV can differ, since a flatter band nearby can outweigh that state.", "The rest of the states lies in shells that aren't named, such as most elements' outer s, or in no orbital, as between the atoms.", "The remaining notes are on the crystal's structure and ground state.", "In a crystal of molecules, the gap in r²SCAN+rVV10 was typically 35 to 45% narrower than by G₀W₀ in our tests."], "caution": "Some of these results are doubtful; see the notes after them.", "values": {"filled_shells": {"C 2p": {"electrons_per_atom": 2.7, "centre_eV": -4.8, "lower_mark_eV": -9.4, "upper_mark_eV": -0.8}, "H 1s": {"electrons_per_atom": 0.7, "centre_eV": -6.03, "lower_mark_eV": -10.4, "upper_mark_eV": -3.0}, "O 2p": {"electrons_per_atom": 4.7, "centre_eV": -3.4, "lower_mark_eV": -7.3, "upper_mark_eV": -1.2}, "N 2p": {"electrons_per_atom": 3.7, "centre_eV": -6.45, "lower_mark_eV": -11.2, "upper_mark_eV": -1.6}, "S 3p": {"electrons_per_atom": 1.5, "centre_eV": -6.72, "lower_mark_eV": -10.5, "upper_mark_eV": -4.4}}, "shares_within_0.3_eV_of_the_valence_band_top_percent": {"C 2p": 70, "N 2p": 23, "O 2p": 6, "the rest": 1}, "shares_within_0.3_eV_of_the_conduction_band_bottom_percent": {"C 2p": 82, "O 2p": 6, "N 2p": 6, "S 3p": 1, "H 1s": 1, "the rest": 5}, "shares_of_the_highest_filled_state_percent": {"C 2p": 69, "N 2p": 24, "O 2p": 6, "the rest": 1}, "shares_of_the_lowest_empty_state_percent": {"C 2p": 77, "N 2p": 9, "O 2p": 8, "H 1s": 1, "the rest": 4}}, "structure": {"cell": {"a": 8.861, "b": 9.334, "c": 9.479, "alpha": 88.52, "beta": 75.21, "gamma": 74.55}, "sites": [["C", "2i", 0.0057, 0.3033, 0.0261], ["C", "2i", 0.095, 0.6633, 0.1814], ["C", "2i", 0.1873, 0.666, 0.397], ["C", "2i", 0.2626, 0.4954, 0.5492], ["C", "2i", 0.295, 0.6268, 0.5851], ["C", "2i", 0.2986, 0.3673, 0.6254], ["C", "2i", 0.2937, 0.9392, 0.9274], ["C", "2i", 0.3178, 0.0121, 0.7975], ["C", "2i", 0.3707, 0.6339, 0.6946], ["C", "2i", 0.3709, 0.3756, 0.7381], ["C", "2i", 0.3951, 0.0976, 0.2491], ["C", "2i", 0.4078, 0.5056, 0.771], ["C", "2i", 0.4186, 0.1759, 0.1214], ["C", "2i", 0.4254, 0.844, 0.9668], ["C", "2i", 0.4738, 0.9947, 0.7092], ["H", "2i", 0.0345, 0.2133, 0.0979], ["H", "2i", 0.11, 0.3453, 0.9782], ["H", "2i", 0.0941, 0.606, 0.9155], ["H", "2i", 0.1188, 0.8512, 0.2827], ["H", "2i", 0.1627, 0.4495, 0.3767], ["H", "2i", 0.1728, 0.9542, 0.9973], ["H", "2i", 0.2152, 0.0809, 0.7636], ["H", "2i", 0.2378, 0.8439, 0.4914], ["H", "2i", 0.2718, 0.2666, 0.5975], ["H", "2i", 0.3155, 0.2508, 0.0926], ["H", "2i", 0.3999, 0.7341, 0.7189], ["H", "2i", 0.4006, 0.2781, 0.8006], ["H", "2i", 0.4054, 0.7858, 0.0676], ["H", "2i", 0.4664, 0.5072, 0.8583], ["H", "2i", 0.4943, 0.052, 0.6083], ["O", "2i", 0.0403, 0.7605, 0.089], ["O", "2i", 0.1133, 0.5301, 0.1745], ["O", "2i", 0.1122, 0.2683, 0.3796], ["O", "2i", 0.1233, 0.0325, 0.2691], ["O", "2i", 0.2135, 0.0355, 0.4911], ["N", "2i", 0.1303, 0.7375, 0.2881], ["N", "2i", 0.1974, 0.5242, 0.43], ["N", "2i", 0.2451, 0.7312, 0.488], ["S", "2i", 0.1954, 0.1103, 0.3558]], "relaxed_in": "r²SCAN+rVV10", "starting_structure": "a measured one from the Crystallography Open Database"}, "ground_state": {"method": "r²SCAN+rVV10", "program": "our DFT code", "energy_above_hull_meV_per_atom": 191, "magnetic_order": "none"}, "notes_on_the_results": {"notes": ["What a shell has below the lowest energy that is counted, as in the 2s bands of N, O and F, is left out, so its count can be short. That limit may run through a band here, so the marks and centres of H 1s, N 2p and S 3p may depend on it."]}, "run_times": {"this_property": ["Our DFT code, r²SCAN+rVV10 single point with density of states (78 atoms, 3×3×3 k-mesh, 294-point k-mesh for the density of states): 7.6 min on 16 vCPUs (Intel Xeon)."]}}